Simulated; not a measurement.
{"material": "amorphous Sc₀.₈Hf₀.₂O₁.₆ on 4H-SiC", "family": "amorphous insulators on GaN and silicon carbide", "design": {"channel": "4H-SiC", "host": "Sc", "guest": "Hf", "share": 0.2, "nitrogen": 0}, "what": "band alignment of amorphous Sc₀.₈Hf₀.₂O₁.₆ on 4H-SiC(0001)", "method": "The line-up is the mean of 10 stacks in r²SCAN, and the insulator's edges are the median of 6 vibrating cells in dielectric-dependent PBE0. All were quenched with the learned potential PET-MAD. The channel's edges are HSE06's, with spin–orbit coupling. The code is our DFT code, but for the channel's lattice and spin–orbit shift and the permittivity, which are VASP's. The interfaces are abrupt, with no interlayer. A stack has a gap if r²SCAN gives it over 0.3 eV at its one k-point. The others are averaged in, and the barriers are unsound if they are the majority. The optical permittivity is from r²SCAN in VASP.", "check_against_measurements": {"summary": "Barriers for holes were compared with 18 photoemission values from three groups, mostly of simple oxides on GaN. A change of insulator within one group's values was 0.63 eV off, against 1.03 eV for predicting no change, but among the metal oxides alone it was hardly better than predicting no change. Barriers for electrons failed the same check (1.6 eV off, no better than no change), and oxynitrides, the interface's own dipole and the other properties are unchecked.", "properties": {"barrier for holes": {"bar": "missed, with an error in a change of 0.63 eV, where 0.5 was allowed and predicting no change gives 1.03", "least_change_taken_as_resolved": "0.65 eV"}}, "failed": {"barrier for electrons": "an error in a change of 1.63 eV, against a bar of 0.50 and 1.60 for predicting no change"}}, "known_limit": "Against 12 measured cases on GaN and SiC, ten of this method's conduction edges were within about 0.8 eV, as often high as low. MgO's was about 3 eV too low, and that of an oxide of Al and Ti 1.5 eV too high. So a change in the barrier for electrons between insulators was no better than predicting none.", "caveats": ["By our own rule, a cell is partly crystallised if its cations' strongest Bragg peak is over half a perfect crystal's. Glassy ones have 0.15 to 0.4 of it, and some lie between.", "The hybrid's gaps of these glasses can miss those of real films by about 2 eV either way. Silica's is 9.9 eV against a measured 8.9 (Afanas'ev and Stesmans, 2000), and MgO's barriers on GaN are 2.3 eV for holes and 0.1 for electrons, against a measured 1.2 and 2.8 (Supardan and colleagues, 2019)."], "percent_of_stacks_with_a_gap": 100.0, "channel_gap_ev": 3.137, "values": {"electron_barrier_ev": 0.547, "hole_barrier_ev": 2.29, "insulator_gap_ev": 5.974}, "standard_errors_of_sampling": {"electron_barrier_ev": 0.073, "hole_barrier_ev": 0.071, "insulator_gap_ev": 0.08}, "partly_crystallised_but_counted_with_the_rest": {"stacks": "1 of 10", "cells_of_the_glass": "0 of 6"}, "definitions": "The barrier for holes is the channel's valence edge less the insulator's, and that for electrons is the insulator's conduction edge less the channel's. By our own rule, the glass's valence edge passes over one filled level for every 20 anions, which in oxides usually puts it 0.2 to 0.7 eV under the highest, and with nitrogen can put it further. Its conduction edge passes over up to as many empty levels that are spread over fewer than ten atoms.", "run_times": ["r²SCAN and HSE06 on the channel's crystal in our DFT code (8 atoms): 8 s on 16 vCPUs (Intel Xeon).", "melt, quench and vibrations of the glass with PET-MAD, 6 runs (104 atoms): 899 to 1,171 s each on 4 vCPUs (Intel Xeon).", "r²SCAN relaxation of the glass in our DFT code, 6 runs (104 atoms): 169 to 584 s each on 16 vCPUs (AMD EPYC, Intel Xeon).", "levels of the glass in our DFT code, once with HSE06 and twice with dielectric-dependent PBE0, 6 runs (104 atoms): 291 to 599 s each on 16 vCPUs (AMD EPYC, Intel Xeon).", "melt and quench of the insulator on the channel with PET-MAD, 10 runs (284 atoms): 806 to 1,730 s each on 16 vCPUs (AMD EPYC, Intel Xeon).", "r²SCAN relaxation of the stack in our DFT code, 10 runs (380 atoms): 198 to 506 s each on 16 vCPUs (AMD EPYC, Intel Xeon)."]}